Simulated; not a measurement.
{"formula": "SrMg30FeO32", "space_group": "P4/mmm", "property": "band gap", "method": {"name": "HSE06, without phonons or spin–orbit coupling", "program": "dft", "known_error": "In our tests on 44 magnetic insulators of 3d metals, HSE06 missed the measured gap, mostly an edge of absorption, by 0.7 eV on average, and was usually too wide."}, "notes": ["Whether the gap is direct is left open, since the calculated cell is nearly 32 copies of a smaller one, whose bands it folds together.", "Excitations within a partly filled d shell can absorb light far below this gap.", "The remaining notes are on the crystal's structure and ground state.", "r²SCAN+U can choose the wrong magnetic order, or give one to a crystal that really has none."], "caution": "The crystal's structure or ground state is in some doubt; see the notes after the results.", "structure": {"cell": {"a": 8.518, "c": 8.484}, "sites": [["Sr", "1a", 0, 0, 0], ["Mg", "1c", 0.5, 0.5, 0], ["Mg", "1d", 0.5, 0.5, 0.5], ["Mg", "2e", 0, 0.5, 0.5], ["Mg", "2f", 0, 0.5, 0], ["Mg", "4j", 0.2552, 0.2552, 0], ["Mg", "4k", 0.2501, 0.2501, 0.5], ["Mg", "8s", 0.257, 0, 0.255], ["Mg", "8t", 0.2508, 0.5, 0.2509], ["Fe", "1b", 0, 0, 0.5], ["O", "2g", 0, 0, 0.2697], ["O", "2h", 0.5, 0.5, 0.2506], ["O", "4i", 0, 0.5, 0.2524], ["O", "4l", 0.2702, 0, 0], ["O", "4m", 0.2608, 0, 0.5], ["O", "4n", 0.2539, 0.5, 0], ["O", "4o", 0.2519, 0.5, 0.5], ["O", "8r", 0.2494, 0.2494, 0.2498]], "relaxed_in": "r²SCAN+U (U = 2.5 eV on Fe)", "starting_structure": "a calculated one from the Materials Project"}, "values": {"band_gap_eV": 3.55, "gap_type": null, "least_direct_gap_eV": null, "sizes_of_the_largest_moments_within_atomic_spheres_μB": {"Fe": 3.33}}, "ground_state": {"method": "r²SCAN+U", "program": "dft", "energy_above_hull_meV_per_atom": 49, "band_gap_eV": 3.25, "magnetic_order": "ferromagnetic", "kind_of_order_is_decided_in_this_method": false}, "notes_on_the_results": {"notes": ["The remaining notes are on the crystal's structure and ground state.", "The lowest calculated mixture of competing phases rests on the fitted energy of Fe, with which that metal's compounds are usually off by 0.1 eV for each of its atoms, and seldom by over 0.3. Alloys and other metal-rich compounds of Fe are left out in r²SCAN+U, and one of them might lower the mixture.", "The magnetic order is undecided, since the lowest states are too close to rank with confidence. The spins lie 8.5 Å or more apart and hardly couple, so they would be paramagnetic at all but the lowest temperatures."]}, "run_times": {"this_property": ["HSE06 single point with band energies, 2 runs (64 atoms, 8 k-points, bands at 2 k-points, spin-polarised): 83 to 85 s each on 32 vCPUs (Intel Xeon).", "PBEsol+U single point, 2 runs (64 atoms, 4 k-points, spin-polarised): 32 to 34 s each on 4 vCPUs (Intel Xeon).", "PBEsol+U search for the lowest filling of the orbitals (64 atoms, 4 k-points, spin-polarised, light settings): 3.0 min on 4 vCPUs (Intel Xeon).", "Together these used 1.8 vCPU-hours."]}}